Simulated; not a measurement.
{"material": "amorphous Nb₀.₇Zr₀.₃O₂.₃₅ on InGaAs₂", "family": "amorphous insulators on silicon, germanium and other cubic channels", "design": {"channel": "InGaAs2", "host": "Nb", "guest": "Zr", "share": 0.3, "nitrogen": 0}, "what": "one periodic stack of amorphous Nb₀.₇Zr₀.₃O₂.₃₅ and InGaAs₂(001), with two interfaces", "formula": "Ga24In24Nb28Zr12As40O106", "method": "A stack is periodic, with two abrupt interfaces on InGaAs₂(001), and has no native oxide, interlayer, hydrogen or fixed charge. Both of the channel's faces end in Ga and In. The insulator has just enough extra anions to take the electrons of the faces' cut bonds. The channel is an unstrained, ordered cell of eight atoms, and not a random alloy. The insulator was melted and quenched between the faces by the learned potential PET-MAD, with every mass set to 25 u, under restraints that keep the channel whole, its back bonds free of anions, the anions apart and the film unpolarised. Then r²SCAN relaxed it for up to about eight steps at one k-point, with the channel's inner planes held, and lined up the two sides by the potentials at their atoms. The insulator's edges are medians over 6 cells of the glass alone, which PET-MAD quenched and r²SCAN relaxed. They are from PBE0 with 1/ε∞ of exact exchange, in one snapshot of PET-MAD's zero-point and 300 K vibrations. The channel's edges are HSE06's at r²SCAN's lattice, with the valence edge raised as spin–orbit coupling raises r²SCAN's. The code is our DFT code, but for the channel's lattice and spin–orbit shift and the glass's ε∞, which are VASP's.", "check_against_measurements": {"summary": "This method failed its check, against internal photoemission from one group on 12 channels and photoemission from seven groups on silicon. Between channels, a change in the insulator's conduction edge over the channel's valence edge was 0.68 eV off (root mean square), where 0.5 was allowed and predicting no change gives 0.70. A change of insulator was 0.69 eV off for electrons, against 0.64, and 0.87 for holes, against 0.92. Without silica, both were about twice as far off as predicting no change. Against internal photoemission, the conduction edges of insulators other than silica lay 0.5 eV too low on silicon, on average, and 0.5 eV too high on germanium. Barriers for holes were 0.7 eV too high on average, and Al₂O₃'s and HfO₂'s on silicon 0.9 to 2.3 eV too high. Nine of the alloy channels weren't compared, SiGe among them. The channel's gap, which the barrier for electrons subtracts, is unchecked, as are the density, the permittivity and the bonds.", "properties": {}}, "caveats": ["The potential feels no long-range field, and it sets where the ions near the interface end up, and so the interface's dipole. Melting eight pairs again in r²SCAN moved their mean barriers by up to 0.7 eV, and the standard errors leave that out.", "A stack has a gap if r²SCAN gives it over 0.3 eV at its one k-point. The others are averaged in, and the mean is unsound if they are the majority.", "By our own rule, a cell is partly crystallised if its cations' strongest Bragg peak is over half a perfect crystal's. Glassy ones have 0.15 to 0.4 of it, and some lie between.", "The hybrid's gaps of these glasses can miss those of real films by about 2 eV either way. Silica's is 9.9 eV against a measured 8.9 (Afanas'ev and Stesmans, 2000)."], "this_stack": {"electron_barrier_ev": 1.571, "hole_barrier_ev": 3.225, "r2scan_gap_at_one_k_point_ev": 1.417}, "mean_of_all_stacks": {"electron_barrier_ev": 1.512, "hole_barrier_ev": 3.283, "percent_with_a_gap": 100.0}, "partly_crystallised": false, "strongest_bragg_peak_of_the_cations": 0.248, "mean_atom_of_the_channel_faces": {"bonds_to_insulator_anions": 2.312, "bonds_to_insulator_cations": 0.0, "bonds_along_the_face": 0.0, "share_with_under_four_bonds": 0.0}, "largest_force_left_ev_angstrom": 0.18, "quench_ps": 14.4, "structure_from_learned_potential": {"lattice_angstrom": [[11.782, 0.0, 0.0], [0.0, 11.782, 0.0], [0.0, 0.0, 32.987]], "sites_fractional": [["Ga", 0.0013, 0.0084, 0.4449], ["In", 0.2916, 0.3087, 0.4522], ["Ga", 0.9806, 0.5493, 0.4503], ["In", 0.3122, 0.7886, 0.4519], ["Ga", 0.4992, 0.0036, 0.4284], ["In", 0.7026, 0.2042, 0.443], ["Ga", 0.5163, 0.494, 0.4522], ["In", 0.7082, 0.7141, 0.4482], ["As", 0.111, 0.3959, 0.4125], ["As", 0.3734, 0.1466, 0.3997], ["As", 0.1313, 0.8764, 0.4068], ["As", 0.3977, 0.6278, 0.4062], ["As", 0.6134, 0.3695, 0.4006], ["As", 0.8812, 0.1302, 0.4026], ["As", 0.6209, 0.865, 0.3972], ["As", 0.8731, 0.6418, 0.3979], ["Ga", 0.0024, 0.2601, 0.3608], ["In", 0.2483, 0.0029, 0.3574], ["Ga", 0.0065, 0.7582, 0.3581], ["In", 0.25, 0.5063, 0.3612], ["Ga", 0.4995, 0.2543, 0.3551], ["In", 0.7557, 0.0013, 0.3563], ["Ga", 0.4986, 0.7457, 0.3557], ["In", 0.7497, 0.4969, 0.3572], ["As", 0.1151, 0.125, 0.3125], ["As", 0.385, 0.375, 0.3125], ["As", 0.1151, 0.625, 0.3125], ["As", 0.385, 0.875, 0.3125], ["As", 0.6151, 0.125, 0.3125], ["As", 0.885, 0.375, 0.3125], ["As", 0.6151, 0.625, 0.3125], ["As", 0.885, 0.875, 0.3125], ["Ga", 0.0, 0.0, 0.2679], ["In", 0.25, 0.25, 0.2679], ["Ga", 0.0, 0.5, 0.2679], ["In", 0.25, 0.75, 0.2679], ["Ga", 0.5, 0.0, 0.2679], ["In", 0.75, 0.25, 0.2679], ["Ga", 0.5, 0.5, 0.2679], ["In", 0.75, 0.75, 0.2679], ["As", 0.1151, 0.375, 0.2232], ["As", 0.385, 0.125, 0.2232], ["As", 0.1151, 0.875, 0.2232], ["As", 0.385, 0.625, 0.2232], ["As", 0.6151, 0.375, 0.2232], ["As", 0.885, 0.125, 0.2232], ["As", 0.6151, 0.875, 0.2232], ["As", 0.885, 0.625, 0.2232], ["Ga", 0.0, 0.25, 0.1786], ["In", 0.25, 0.0, 0.1786], ["Ga", 0.0, 0.75, 0.1786], ["In", 0.25, 0.5, 0.1786], ["Ga", 0.5, 0.25, 0.1786], ["In", 0.75, 0.0, 0.1786], ["Ga", 0.5, 0.75, 0.1786], ["In", 0.75, 0.5, 0.1786], ["As", 0.1151, 0.125, 0.1339], ["As", 0.385, 0.375, 0.1339], ["As", 0.1151, 0.625, 0.1339], ["As", 0.385, 0.875, 0.1339], ["As", 0.6151, 0.125, 0.1339], ["As", 0.885, 0.375, 0.1339], ["As", 0.6151, 0.625, 0.1339], ["As", 0.885, 0.875, 0.1339], ["Ga", 0.9982, 0.0034, 0.0888], ["In", 0.2494, 0.2495, 0.089], ["Ga", 0.9972, 0.5017, 0.0905], ["In", 0.2429, 0.7593, 0.0877], ["Ga", 0.4961, 0.0063, 0.0875], ["In", 0.7479, 0.2499, 0.0873], ["Ga", 0.4965, 0.5049, 0.0894], ["In", 0.747, 0.7549, 0.0909], ["As", 0.127, 0.3954, 0.0469], ["As", 0.3699, 0.1178, 0.0411], ["As", 0.1025, 0.8784, 0.0433], ["As", 0.3834, 0.6337, 0.0461], ["As", 0.6052, 0.3767, 0.0442], ["As", 0.8772, 0.1167, 0.0416], ["As", 0.627, 0.8849, 0.0433], ["As", 0.8678, 0.618, 0.0477], ["Ga", 0.0198, 0.2455, 0.0142], ["In", 0.2261, 0.9975, 0.9902], ["Ga", 0.9922, 0.7251, 0.0027], ["In", 0.2599, 0.5183, 0.993], ["Ga", 0.4575, 0.2803, 0.004], ["In", 0.773, 0.9621, 0.9868], ["Ga", 0.5176, 0.7458, 0.0042], ["In", 0.7177, 0.517, 0.9968], ["O", 0.141, 0.4222, 0.8302], ["O", 0.6339, 0.2471, 0.8906], ["O", 0.2641, 0.3016, 0.9116], ["O", 0.6827, 0.2954, 0.4951], ["O", 0.2652, 0.4041, 0.5808], ["Nb", 0.9577, 0.7955, 0.5047], ["O", 0.731, 0.2525, 0.5941], ["Zr", 0.8636, 0.3666, 0.5922], ["O", 0.5347, 0.274, 0.7282], ["O", 0.946, 0.8229, 0.5609], ["Nb", 0.2166, 0.4635, 0.8819], ["O", 0.8697, 0.4938, 0.4843], ["Nb", 0.6261, 0.7973, 0.5752], ["O", 0.5038, 0.0139, 0.5858], ["O", 0.2279, 0.091, 0.8407], ["O", 0.1058, 0.0866, 0.5653], ["O", 0.2063, 0.6172, 0.8743], ["Nb", 0.8205, 0.6072, 0.8309], ["O", 0.1293, 0.1595, 0.9857], ["O", 0.7202, 0.4827, 0.8542], ["O", 0.8744, 0.0544, 0.5844], ["O", 0.9465, 0.5761, 0.968], ["O", 0.9609, 0.2456, 0.8079], ["O", 0.5966, 0.0149, 0.8953], ["Zr", 0.4508, 0.2992, 0.9132], ["Zr", 0.2579, 0.9708, 0.8858], ["Nb", 0.2843, 0.7538, 0.7498], ["Nb", 0.1346, 0.2155, 0.9294], ["Zr", 0.6571, 0.1639, 0.7066], ["Nb", 0.3284, 0.176, 0.8097], ["O", 0.4076, 0.9237, 0.6528], ["O", 0.594, 0.8698, 0.5271], ["O", 0.7925, 0.7006, 0.8786], ["O", 0.3323, 0.6268, 0.6346], ["O", 0.5005, 0.3628, 0.5711], ["O", 0.0987, 0.9045, 0.5078], ["O", 0.491, 0.7618, 0.6023], ["Nb", 0.8722, 0.1074, 0.8898], ["Nb", 0.0401, 0.8488, 0.8168], ["O", 0.255, 0.1797, 0.7582], ["O", 0.9581, 0.9791, 0.7968], ["O", 0.4316, 0.1889, 0.8642], ["O", 0.9017, 0.9366, 0.8827], ["O", 0.8078, 0.0874, 0.9385], ["O", 0.4722, 0.1999, 0.5248], ["O", 0.4971, 0.2055, 0.9575], ["O", 0.0729, 0.3483, 0.8931], ["O", 0.9351, 0.5048, 0.8815], ["O", 0.7921, 0.1074, 0.6672], ["O", 0.0406, 0.1282, 0.481], ["Nb", 0.5243, 0.343, 0.7787], ["Zr", 0.5894, 0.1164, 0.846], ["O", 0.7121, 0.8563, 0.934], ["Nb", 0.8863, 0.1181, 0.7824], ["Zr", 0.5043, 0.0209, 0.5195], ["Nb", 0.3644, 0.2883, 0.5589], ["O", 0.2199, 0.8752, 0.9386], ["O", 0.6077, 0.9665, 0.8151], ["O", 0.7555, 0.3175, 0.7078], ["O", 0.5809, 0.1292, 0.649], ["Nb", 0.7963, 0.4622, 0.6945], ["O", 0.9305, 0.5107, 0.7219], ["Nb", 0.5475, 0.869, 0.9114], ["Nb", 0.6267, 0.2731, 0.5453], ["O", 0.1444, 0.5041, 0.9362], ["Nb", 0.9875, 0.3777, 0.8401], ["O", 0.9481, 0.7221, 0.8195], ["O", 0.1205, 0.1938, 0.6788], ["O", 0.699, 0.6627, 0.5651], ["O", 0.5156, 0.7031, 0.6883], ["O", 0.5622, 0.0275, 0.7234], ["Nb", 0.9721, 0.4584, 0.9353], ["Zr", 0.5791, 0.6438, 0.747], ["O", 0.942, 0.2671, 0.637], ["O", 0.3326, 0.0101, 0.5342], ["O", 0.5595, 0.4927, 0.7761], ["O", 0.5936, 0.0766, 0.4654], ["O", 0.5432, 0.7154, 0.8912], ["O", 0.4039, 0.6587, 0.76], ["Zr", 0.1777, 0.7121, 0.9284], ["O", 0.2348, 0.2607, 0.5152], ["Nb", 0.0856, 0.1986, 0.5279], ["Nb", 0.248, 0.2406, 0.7035], ["O", 0.0377, 0.6726, 0.4814], ["O", 0.6277, 0.5791, 0.4771], ["Zr", 0.259, 0.4791, 0.6341], ["O", 0.7243, 0.6441, 0.7916], ["Nb", 0.0917, 0.5078, 0.7183], ["O", 0.9028, 0.9064, 0.4692], ["O", 0.7079, 0.8959, 0.6079], ["O", 0.4098, 0.4105, 0.4793], ["Zr", 0.4832, 0.5848, 0.9226], ["Zr", 0.0114, 0.9578, 0.5914], ["Nb", 0.9547, 0.142, 0.6712], ["O", 0.4207, 0.9264, 0.4678], ["O", 0.899, 0.8296, 0.9726], ["O", 0.7219, 0.4233, 0.5533], ["O", 0.0329, 0.1265, 0.8973], ["O", 0.17, 0.6222, 0.7437], ["O", 0.6225, 0.2686, 0.8114], ["O", 0.2875, 0.7798, 0.6957], ["O", 0.3848, 0.3961, 0.9738], ["O", 0.7899, 0.1057, 0.8399], ["Nb", 0.7922, 0.5534, 0.5296], ["Zr", 0.7199, 0.0705, 0.6042], ["O", 0.1478, 0.3729, 0.7331], ["O", 0.8622, 0.2871, 0.8813], ["O", 0.9803, 0.2971, 0.5494], ["O", 0.4065, 0.9047, 0.881], ["O", 0.3763, 0.3327, 0.8023], ["O", 0.1729, 0.8747, 0.5906], ["Nb", 0.4122, 0.756, 0.6539], ["O", 0.2446, 0.0908, 0.9295], ["O", 0.5977, 0.8081, 0.7564], ["O", 0.5857, 0.6261, 0.9735], ["O", 0.7468, 0.1176, 0.7583], ["O", 0.2926, 0.7648, 0.5146], ["O", 0.1139, 0.5171, 0.6622], ["O", 0.9537, 0.1405, 0.7307], ["O", 0.818, 0.4682, 0.6399], ["O", 0.1447, 0.8209, 0.7775], ["O", 0.3099, 0.3725, 0.6755], ["O", 0.1382, 0.8664, 0.8602], ["Nb", 0.7217, 0.3775, 0.8954], ["O", 0.3793, 0.4666, 0.8861], ["O", 0.9135, 0.4835, 0.807], ["O", 0.0041, 0.3096, 0.9612], ["O", 0.6846, 0.5633, 0.7072], ["O", 0.4829, 0.8506, 0.962], ["O", 0.9064, 0.5273, 0.5653], ["O", 0.7957, 0.4279, 0.9454], ["Nb", 0.8679, 0.8057, 0.9126], ["Nb", 0.5242, 0.942, 0.7685], ["O", 0.3517, 0.1821, 0.599], ["O", 0.0062, 0.0049, 0.6503], ["O", 0.6561, 0.1095, 0.5465], ["O", 0.3703, 0.885, 0.7692], ["O", 0.0091, 0.7351, 0.9127], ["O", 0.1378, 0.6823, 0.9864], ["O", 0.4575, 0.101, 0.7942], ["Nb", 0.4385, 0.0691, 0.6339], ["O", 0.3369, 0.6352, 0.9457], ["Nb", 0.2316, 0.8912, 0.5388], ["O", 0.5765, 0.4352, 0.9202], ["O", 0.8145, 0.7135, 0.5008], ["O", 0.3503, 0.1417, 0.6791]]}, "structure_after_r2scan": {"lattice_angstrom": [[11.782, 0.0, 0.0], [0.0, 11.782, 0.0], [0.0, 0.0, 32.987]], "sites_fractional": [["Ga", 0.0005, 0.9949, 0.4447], ["In", 0.2962, 0.3001, 0.4518], ["Ga", 0.9814, 0.5355, 0.4495], ["In", 0.3136, 0.7798, 0.4498], ["Ga", 0.5028, 0.9971, 0.4241], ["In", 0.705, 0.194, 0.4414], ["Ga", 0.52, 0.4878, 0.4509], ["In", 0.7051, 0.7149, 0.4519], ["As", 0.1124, 0.3866, 0.4126], ["As", 0.3765, 0.1434, 0.3988], ["As", 0.1327, 0.8693, 0.407], ["As", 0.4006, 0.6216, 0.4047], ["As", 0.6186, 0.3639, 0.4005], ["As", 0.8854, 0.1236, 0.4029], ["As", 0.6258, 0.8574, 0.3957], ["As", 0.8724, 0.642, 0.4002], ["Ga", 0.0034, 0.2566, 0.3602], ["In", 0.2468, 0.0008, 0.3577], ["Ga", 0.0039, 0.7546, 0.3585], ["In", 0.2482, 0.5023, 0.3611], ["Ga", 0.5005, 0.2541, 0.3547], ["In", 0.7564, 0.0006, 0.3559], ["Ga", 0.4974, 0.7435, 0.3549], ["In", 0.7519, 0.4987, 0.3579], ["As", 0.1151, 0.125, 0.3125], ["As", 0.385, 0.375, 0.3125], ["As", 0.1151, 0.625, 0.3125], ["As", 0.385, 0.875, 0.3125], ["As", 0.6151, 0.125, 0.3125], ["As", 0.885, 0.375, 0.3125], ["As", 0.6151, 0.625, 0.3125], ["As", 0.885, 0.875, 0.3125], ["Ga", 0.0, 0.0, 0.2679], ["In", 0.25, 0.25, 0.2679], ["Ga", 0.0, 0.5, 0.2679], ["In", 0.25, 0.75, 0.2679], ["Ga", 0.5, 0.0, 0.2679], ["In", 0.75, 0.25, 0.2679], ["Ga", 0.5, 0.5, 0.2679], ["In", 0.75, 0.75, 0.2679], ["As", 0.1151, 0.375, 0.2232], ["As", 0.385, 0.125, 0.2232], ["As", 0.1151, 0.875, 0.2232], ["As", 0.385, 0.625, 0.2232], ["As", 0.6151, 0.375, 0.2232], ["As", 0.885, 0.125, 0.2232], ["As", 0.6151, 0.875, 0.2232], ["As", 0.885, 0.625, 0.2232], ["Ga", 0.0, 0.25, 0.1786], ["In", 0.25, 0.0, 0.1786], ["Ga", 0.0, 0.75, 0.1786], ["In", 0.25, 0.5, 0.1786], ["Ga", 0.5, 0.25, 0.1786], ["In", 0.75, 0.0, 0.1786], ["Ga", 0.5, 0.75, 0.1786], ["In", 0.75, 0.5, 0.1786], ["As", 0.1151, 0.125, 0.1339], ["As", 0.385, 0.375, 0.1339], ["As", 0.1151, 0.625, 0.1339], ["As", 0.385, 0.875, 0.1339], ["As", 0.6151, 0.125, 0.1339], ["As", 0.885, 0.375, 0.1339], ["As", 0.6151, 0.625, 0.1339], ["As", 0.885, 0.875, 0.1339], ["Ga", 0.9957, 0.0043, 0.0893], ["In", 0.2521, 0.2458, 0.0887], ["Ga", 0.9977, 0.501, 0.0906], ["In", 0.2465, 0.7552, 0.089], ["Ga", 0.4963, 0.0056, 0.0871], ["In", 0.7489, 0.2475, 0.0873], ["Ga", 0.4997, 0.5009, 0.0891], ["In", 0.7485, 0.753, 0.0908], ["As", 0.1217, 0.3862, 0.0464], ["As", 0.3746, 0.1188, 0.0392], ["As", 0.1099, 0.8812, 0.0452], ["As", 0.38, 0.6251, 0.0467], ["As", 0.6115, 0.3755, 0.0429], ["As", 0.8714, 0.1082, 0.041], ["As", 0.6236, 0.8787, 0.0428], ["As", 0.8715, 0.617, 0.0479], ["Ga", 0.0152, 0.2342, 0.0144], ["In", 0.2314, 0.9914, 0.99], ["Ga", 0.9959, 0.7392, 0.0081], ["In", 0.2498, 0.5105, 0.9949], ["Ga", 0.4617, 0.2861, 0.0013], ["In", 0.7679, 0.9499, 0.9859], ["Ga", 0.5182, 0.7316, 0.0059], ["In", 0.7326, 0.5101, 0.9949], ["O", 0.1359, 0.3973, 0.8294], ["O", 0.6287, 0.2172, 0.8873], ["O", 0.2587, 0.2863, 0.916], ["O", 0.6973, 0.2642, 0.4978], ["O", 0.2642, 0.3536, 0.5824], ["Nb", 0.9648, 0.7714, 0.507], ["O", 0.7442, 0.2235, 0.5915], ["Zr", 0.8694, 0.347, 0.5889], ["O", 0.5361, 0.228, 0.7228], ["O", 0.9612, 0.7866, 0.5642], ["Nb", 0.2068, 0.443, 0.8816], ["O", 0.8662, 0.4785, 0.482], ["Nb", 0.6171, 0.7775, 0.5696], ["O", 0.4821, 0.9485, 0.5789], ["O", 0.2239, 0.064, 0.8389], ["O", 0.1182, 0.0777, 0.5661], ["O", 0.1933, 0.5953, 0.8741], ["Nb", 0.8191, 0.5798, 0.8324], ["O", 0.1252, 0.1466, 0.9862], ["O", 0.7188, 0.4547, 0.8525], ["O", 0.8921, 0.0198, 0.5767], ["O", 0.9092, 0.5532, 0.965], ["O", 0.9595, 0.2144, 0.8059], ["O", 0.5907, 0.982, 0.8921], ["Zr", 0.4441, 0.2765, 0.9072], ["Zr", 0.2484, 0.9479, 0.8864], ["Nb", 0.2961, 0.7106, 0.7487], ["Nb", 0.1277, 0.1976, 0.9297], ["Zr", 0.6631, 0.1229, 0.7013], ["Nb", 0.3323, 0.1369, 0.8077], ["O", 0.4358, 0.8727, 0.6548], ["O", 0.5981, 0.8428, 0.5186], ["O", 0.7873, 0.6755, 0.8783], ["O", 0.3458, 0.5761, 0.6338], ["O", 0.5015, 0.3279, 0.5728], ["O", 0.1024, 0.8885, 0.5188], ["O", 0.4913, 0.7211, 0.5988], ["Nb", 0.868, 0.0829, 0.8885], ["Nb", 0.0452, 0.814, 0.8137], ["O", 0.2699, 0.1258, 0.7543], ["O", 0.9622, 0.9451, 0.7947], ["O", 0.4282, 0.1609, 0.8607], ["O", 0.8919, 0.9134, 0.8841], ["O", 0.7991, 0.0703, 0.9368], ["O", 0.4818, 0.18, 0.5204], ["O", 0.4835, 0.2001, 0.9557], ["O", 0.0688, 0.3228, 0.8917], ["O", 0.9297, 0.4794, 0.8799], ["O", 0.803, 0.0711, 0.6636], ["O", 0.0459, 0.1077, 0.4818], ["Nb", 0.5266, 0.3021, 0.7726], ["Zr", 0.5933, 0.0791, 0.8433], ["O", 0.7033, 0.8301, 0.9356], ["Nb", 0.8921, 0.0851, 0.779], ["Zr", 0.5079, 0.9994, 0.514], ["Nb", 0.3695, 0.2471, 0.5582], ["O", 0.2062, 0.8586, 0.9392], ["O", 0.6199, 0.9295, 0.8116], ["O", 0.7563, 0.2801, 0.7031], ["O", 0.5876, 0.0795, 0.6427], ["Nb", 0.8145, 0.4217, 0.6939], ["O", 0.9512, 0.4463, 0.7232], ["Nb", 0.5379, 0.8388, 0.9128], ["Nb", 0.6314, 0.2466, 0.5463], ["O", 0.1281, 0.4871, 0.9359], ["Nb", 0.9819, 0.3474, 0.8386], ["O", 0.9501, 0.6909, 0.819], ["O", 0.1291, 0.1668, 0.6768], ["O", 0.6947, 0.6448, 0.5618], ["O", 0.5328, 0.6473, 0.6845], ["O", 0.5686, 0.9926, 0.7215], ["Nb", 0.9637, 0.441, 0.9343], ["Zr", 0.595, 0.6061, 0.7447], ["O", 0.9475, 0.234, 0.6336], ["O", 0.3329, 0.0093, 0.5251], ["O", 0.5687, 0.4498, 0.7691], ["O", 0.5998, 0.0616, 0.4627], ["O", 0.5294, 0.6854, 0.8964], ["O", 0.4184, 0.6209, 0.7592], ["Zr", 0.1655, 0.6946, 0.9283], ["O", 0.2434, 0.2412, 0.5125], ["Nb", 0.0937, 0.1824, 0.5271], ["Nb", 0.2659, 0.1895, 0.7006], ["O", 0.0453, 0.6527, 0.4825], ["O", 0.6311, 0.5701, 0.4776], ["Zr", 0.2749, 0.4281, 0.6352], ["O", 0.7229, 0.617, 0.7927], ["Nb", 0.1127, 0.4571, 0.7212], ["O", 0.9162, 0.8887, 0.4727], ["O", 0.7037, 0.8733, 0.6015], ["O", 0.4134, 0.4045, 0.477], ["Zr", 0.4715, 0.5525, 0.9299], ["Zr", 0.0334, 0.9287, 0.5868], ["Nb", 0.968, 0.113, 0.668], ["O", 0.4267, 0.9141, 0.4628], ["O", 0.8969, 0.8228, 0.9727], ["O", 0.7207, 0.4014, 0.554], ["O", 0.0282, 0.1025, 0.8978], ["O", 0.1854, 0.5773, 0.7459], ["O", 0.6223, 0.2299, 0.8065], ["O", 0.3023, 0.731, 0.6942], ["O", 0.3952, 0.4106, 0.9731], ["O", 0.7879, 0.0765, 0.8384], ["Nb", 0.7866, 0.5329, 0.5275], ["Zr", 0.7458, 0.0422, 0.6012], ["O", 0.179, 0.3272, 0.735], ["O", 0.8588, 0.2616, 0.878], ["O", 0.9872, 0.2826, 0.5478], ["O", 0.3957, 0.879, 0.8834], ["O", 0.379, 0.2928, 0.7959], ["O", 0.2059, 0.8703, 0.593], ["Nb", 0.427, 0.7055, 0.6521], ["O", 0.24, 0.0736, 0.9288], ["O", 0.6057, 0.7732, 0.7503], ["O", 0.5839, 0.6077, 0.9757], ["O", 0.7542, 0.0835, 0.7544], ["O", 0.308, 0.7565, 0.5131], ["O", 0.1332, 0.4656, 0.6652], ["O", 0.9616, 0.1078, 0.7283], ["O", 0.8389, 0.4401, 0.6397], ["O", 0.1534, 0.781, 0.7764], ["O", 0.3346, 0.32, 0.675], ["O", 0.1323, 0.8394, 0.8595], ["Nb", 0.714, 0.3487, 0.8939], ["O", 0.368, 0.4429, 0.8849], ["O", 0.9107, 0.4543, 0.8062], ["O", 0.9976, 0.2934, 0.9607], ["O", 0.7165, 0.5329, 0.7093], ["O", 0.4749, 0.834, 0.9639], ["O", 0.9033, 0.5091, 0.5625], ["O", 0.783, 0.3931, 0.9437], ["Nb", 0.8582, 0.7837, 0.9139], ["Nb", 0.5323, 0.9036, 0.766], ["O", 0.3659, 0.1369, 0.5963], ["O", 0.0176, 0.9783, 0.6461], ["O", 0.6468, 0.0787, 0.5504], ["O", 0.3797, 0.8436, 0.7677], ["O", 0.9977, 0.7118, 0.913], ["O", 0.1205, 0.6656, 0.9859], ["O", 0.4598, 0.0539, 0.7951], ["Nb", 0.4475, 0.0127, 0.6295], ["O", 0.3214, 0.6176, 0.9456], ["Nb", 0.2508, 0.8817, 0.5391], ["O", 0.5677, 0.41, 0.915], ["O", 0.8209, 0.697, 0.5018], ["O", 0.3497, 0.0822, 0.6731]]}, "definitions": "The barrier for holes is the channel's valence edge less the insulator's, and that for electrons is the insulator's conduction edge less the channel's. By our own rule, the glass's valence edge passes over one filled level for every 20 anions, which in oxides usually puts it 0.2 to 0.7 eV under the highest, and with nitrogen can put it further. Its conduction edge passes over up to as many empty levels that are spread over fewer than ten atoms.", "run_times": ["r²SCAN and HSE06 on the channel's crystal in our DFT code (8 atoms): 279 s on 16 vCPUs (AMD EPYC).", "melt, quench and vibrations of the glass with PET-MAD, 6 runs (97 atoms): 950 to 1,126 s each on 4 vCPUs (Intel Xeon).", "r²SCAN relaxation of the glass in our DFT code, 6 runs (97 atoms): 210 to 1,498 s each on 16 vCPUs (AMD EPYC, Intel Xeon).", "levels of the glass in our DFT code, once with HSE06 and twice with dielectric-dependent PBE0, 6 runs (97 atoms): 181 to 534 s each on 16 vCPUs (AMD EPYC, Intel Xeon).", "melt and quench of the insulator on the channel with PET-MAD, 10 runs (234 atoms): 508 to 1,313 s each on 16 vCPUs (AMD EPYC, Intel Xeon).", "r²SCAN relaxation of the stack in our DFT code, 10 runs (234 atoms): 307 to 776 s each on 16 vCPUs (AMD EPYC, Intel Xeon)."]}